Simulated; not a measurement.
{"formula": "Sr2Pt3O8", "space_group": "R-3m", "property": "band gap under pressure", "method": {"name": "r²SCAN, from cells of slightly less and more volume with the shape and atoms relaxed, at 0 K", "program": "dft", "known_error": "In our tests of r²SCAN on nine mostly stiff crystals without moments, the gap's dE/d ln V was on average 1.0 eV from the measured one and its dE/dP 7 meV per GPa, though a soft crystal's error per GPa can be many times that."}, "notes": ["The slopes leave out spin–orbit coupling, which can change them."], "caution": "Some of these results are doubtful; see the notes after them.", "values": {"gap_slope_with_pressure_meV_per_GPa": -4.1, "gap_slope_with_log_volume_eV": 0.5, "least_direct_gap_slope_with_log_volume_eV": -0.05, "hydrostatic_bulk_modulus_GPa": 123}, "structure": {"cell": {"a": 6.322, "c": 16.121}, "sites": [["Sr", "6c", 0, 0, 0.3559], ["Pt", "9d", 0.5, 0, 0.5], ["O", "6c", 0, 0, 0.1082], ["O", "18h", 0.1471, 0.8529, 0.2327]], "relaxed_in": "r²SCAN", "starting_structure": "a calculated one, made by putting other elements into a structure from the Materials Project or the Crystallography Open Database and relaxing it with the learned potential PET-OMat"}, "ground_state": {"method": "r²SCAN", "program": "dft", "energy_above_hull_meV_per_atom": 0, "band_gap_eV": 0.99, "band_gap_with_spin_orbit_eV": 1.06, "magnetic_order": "none"}, "notes_on_the_results": {"notes": ["With 2% less and more volume (steps of 0.02 in ln V), and the shape and atoms relaxed, the pressure changes by +2.56 and −2.35 GPa, which is a bulk modulus of 123 GPa. Each 1% of volume changes a by 0.22% and c by 0.55%.", "The r²SCAN gap changes by −11 meV when squeezed and by +9 meV when stretched, so dE/d ln V is 0.50 eV and dE/dP is −4.1 meV per GPa.", "The least direct gap changes by 0 meV when squeezed and by −2 meV when stretched, so its dE/d ln V is −0.05 eV and its dE/dP is 0.4 meV per GPa. The two sides differ, so that slope is rough.", "A slope of under 1 eV in the volume is within the method's error, so even its sign is unsure.", "The remaining notes are on the crystal's structure and ground state.", "In our tests on compounds of Rh, Ir, Pd, Pt or Au with oxygen or a halogen, so narrow a gap in r²SCAN was typically 45 to 65% narrower than HSE06's, which may itself be too wide."]}, "run_times": {"this_property": ["r²SCAN relaxation in a fixed cell, 5 runs (13 atoms, 6×6×6 k-mesh): from 7 s (1 step) to 11 s (4 steps) on 16 vCPUs (AMD EPYC), summing to 45 s.", "r²SCAN single point with band energies, 3 runs (13 atoms): from 13 s (5×5×5 k-mesh, bands at 38 k-points) to 13 s (4×4×4 k-mesh, bands at 31 k-points) on 4 vCPUs (AMD EPYC), summing to 39 s.", "Together these used 15 vCPU-minutes."]}}